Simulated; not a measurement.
{"formula": "LaTiGe3", "space_group": "P6_3/mmc", "property": "Bader charges", "method": {"name": "r²SCAN, with Bader's analysis of the density", "program": "our DFT code", "known_error": "In our tests on over 100 crystals, our DFT code's and VASP's mean charges of an element differed by 0.01 e in the median, and by about 0.3 e at most, in perchlorates, where our DFT code's match a calculation with all the electrons."}, "notes": ["A Bader charge is not an oxidation state: in a salt it's usually smaller, and in an alloy it also counts how the atoms share the space.", "Our own script averages the atoms' charges, and gives any maximum of the density on a bond between two like atoms of a non-metal or metalloid to those atoms.", "Electrons between the atoms, as in an electride, count as an atom's unless the density has a maximum there."], "values": {"mean_charges_e": {"La": 1.53, "Ti": 1.21, "Ge": -0.91}, "mean_basin_volumes_Å3": {"La": 21.5, "Ti": 11.3, "Ge": 23.1}}, "structure": {"cell": {"a": 6.299, "c": 5.946}, "sites": [["La", "2c", "1/3", "2/3", 0.25], ["Ti", "2a", 0, 0, 0], ["Ge", "6h", 0.8024, 0.6048, 0.25]], "relaxed_in": "r²SCAN", "starting_structure": "a calculated one from the Materials Project"}, "ground_state": {"method": "r²SCAN", "program": "our DFT code", "energy_above_hull_meV_per_atom": 0, "magnetic_order": "none"}, "run_times": {"this_property": ["Our DFT code, r²SCAN single point with Bader charges (10 atoms, 576 k-points): 19 s on 4 vCPUs (AMD EPYC)."]}}